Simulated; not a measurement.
{"formula": "K2PrZr(PO4)3", "space_group": "P2_13", "property": "band gap", "method": {"name": "HSE06, without phonons or spin–orbit coupling", "program": "our DFT code"}, "notes": ["Real 4f levels can lie within the gap, and absorb light below it.", "The remaining notes are on the crystal's structure and ground state.", "Pr is calculated as trivalent, with its 4f electrons held in the core, so their moment and levels are left out. Its PAW file is pslibrary's, regenerated with an added f projector that was set by agreement with VASP.", "Pr's filled 4f level can really lie above the anions' bands, and narrow the gap greatly. Pr₂O₃'s measured optical gap is 3.9 eV (quoted by Boust et al., arXiv:2110.00400), while in our test HSE06 gave 5.3 with Pr's 4f shell frozen."], "structure": {"cell": {"a": 10.525}, "sites": [["K", "4a", 0.0742, 0.0742, 0.0742], ["K", "4a", 0.3054, 0.3054, 0.3054], ["Pr", "4a", 0.5748, 0.5748, 0.5748], ["Zr", "4a", 0.8541, 0.8541, 0.8541], ["P", "12b", 0.045, 0.7514, 0.1175], ["O", "12b", 0.0078, 0.4806, 0.7062], ["O", "12b", 0.0132, 0.1258, 0.3399], ["O", "12b", 0.0257, 0.855, 0.2167], ["O", "12b", 0.0864, 0.1883, 0.7368]], "relaxed_in": "r²SCAN", "starting_structure": "a calculated one from the Materials Project"}, "values": {"band_gap_eV": 6.44, "gap_type": "direct", "valence_top_at": "X", "conduction_bottom_at": "X", "least_direct_gap_eV": 6.44}, "ground_state": {"method": "r²SCAN", "program": "our DFT code", "energy_above_hull_meV_per_atom": 25, "band_gap_eV": 5.24, "magnetic_order_without_4f_moments": "none"}, "notes_on_the_results": {"on_the_method": {"known_error": "In our tests on 19 crystals other than halides to which it gave over 6 eV, HSE06 missed the measured gap, mostly an edge of absorption, by 0.65 eV on average, and was usually too narrow."}}, "run_times": {"this_property": ["Our DFT code, HSE06 single point with band energies (76 atoms, 4 k-points, bands at 2 k-points): 6.6 min on 32 vCPUs (Intel Xeon)."]}}